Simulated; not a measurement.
{"formula": "Na2CdSnS4", "space_group": "I-4", "property": "quasiparticle band gap", "method": {"name": "G₀W₀ from r²SCAN, without phonons or spin–orbit coupling, but for the values that name the coupling", "program": "dft", "known_error": "In our tests on 16 semiconductors with heavy atoms, none an oxide, G₀W₀ from r²SCAN missed the measured band gap by 0.2 eV on average without spin–orbit coupling, and by 0.13 with it."}, "notes": ["For the gap with spin–orbit coupling, each band edge is moved as the coupling moves it in r²SCAN.", "Excitons absorb light below this gap: by some tens of meV in a covalent semiconductor, by up to several tenths of an eV in an oxide, and by 1 to 4 eV where molecular ions or separate groups, such as NO₂⁻ or VO₄³⁻, hold them.", "The DFT code gives the quasiparticle levels, and our own scripts extrapolate them in plane waves and k-points and interpolate them onto a denser mesh of k-points."], "structure": {"cell": {"a": 6.538, "c": 9.685}, "sites": [["Na", "2a", 0, 0, 0], ["Na", "2c", 0, 0.5, 0.25], ["Cd", "2b", 0, 0, 0.5], ["Sn", "2d", 0, 0.5, 0.75], ["S", "8g", 0.2122, 0.2657, 0.6243]], "relaxed_in": "r²SCAN+rVV10", "starting_structure": "a calculated one from the Materials Project"}, "values": {"band_gap_eV": 3.6, "gap_type": "direct", "valence_top_at": "Γ", "conduction_bottom_at": "Γ", "least_direct_gap_eV": 3.6, "numerical_error_eV": 0.06, "quasiparticle_weight_at_valence_top": 0.76, "quasiparticle_weight_at_conduction_bottom": 0.81, "gap_between_the_same_states_in_r²SCAN_eV": 2.42, "gap_between_the_same_states_with_bare_exchange_eV": 8.8, "band_gap_with_spin_orbit_eV": 3.59, "least_direct_gap_with_spin_orbit_eV": 3.59}, "ground_state": {"method": "r²SCAN+rVV10", "program": "dft", "energy_above_hull_meV_per_atom": 49, "band_gap_eV": 2.37, "band_gap_with_spin_orbit_eV": 2.37, "magnetic_order": "none"}, "notes_on_the_results": {"notes": ["G₀W₀ starts from r²SCAN without rVV10, whose gap on this structure is 2.42 eV.", "On 32 k-points, with the screening and the empty bands cut off at 100 eV, G₀W₀'s gap is an unconverged 3.49 eV. Extrapolating the mesh, from 16 and 32 points, changes that by +0.01 eV. Extrapolating the basis, by runs with harder PAW files and cutoffs of up to 260 eV on a coarser mesh, and by a remainder that is fitted to higher cutoffs in small cells, changes it by +0.10 eV. The numerical error is about ±0.06 eV, mostly from the basis.", "Spin–orbit coupling changes r²SCAN's gap by under 0.02 eV.", "The remaining notes are on the crystal's structure and ground state.", "The crystal's relaxation began in space group C2 with 8 atoms in the primitive cell, and ended within 0.03 Å of the higher symmetry of space group I-4."]}, "run_times": {"this_property": ["G₀W₀@r²SCAN quasiparticle energies with their ground state, 4 runs (8 atoms): from 7 s (4 k-points, 508 bands, 100 eV screening cutoff) to 24 s (16 k-points, 508 bands, 100 eV screening cutoff) on 4 vCPUs (AMD EPYC), summing to 65 s.", "G₀W₀@r²SCAN quasiparticle energies with their ground state, 2 runs (8 atoms): 26 s (32 k-points, 508 bands, 100 eV screening cutoff) and 43 s (4 k-points, 2,013 bands, 260 eV screening cutoff) on 16 vCPUs.", "r²SCAN+rVV10 single point with band energies (8 atoms, 48 k-points, bands at 12 k-points): 9 s on 4 vCPUs (AMD EPYC).", "r²SCAN single point, 2 runs (8 atoms): 8 s (48 k-points) and 17 s (192 k-points) on 4 vCPUs (AMD EPYC).", "r²SCAN single point with band energies, 2 runs (8 atoms, 48 k-points): 14 s (bands at 5 k-points) and 18 s (bands at 109 k-points) on 4 vCPUs (AMD EPYC).", "r²SCAN+SOC single point with band energies (8 atoms, 48 k-points, with a search for the band edges over many further k-points): 20 s on 16 vCPUs (AMD EPYC).", "Together these used 32 vCPU-minutes."]}}